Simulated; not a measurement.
{"formula": "LaYTe3", "space_group": "Cmcm", "property": "point defect", "of": {"defect": "Te vacancy", "site": ["Te", "8f", 0, 0.3549, 0.562]}, "method": {"name": "DD-RSH-CAM supercell at one k-point, with the atoms held where r²SCAN+rVV10 left them after a search in PBEsol, and corrected for its size", "program": "VASP 6.6.1, with our DFT code for the band gap and the permittivities, and pydefect 0.10.1 for the correction", "known_error": "Seven anion vacancies' levels were 0.2 eV from measured ones on average."}, "notes": ["A shallow level's depth isn't the hybrid's own, since the model takes its mass and permittivity from the study in r²SCAN.", "The remaining notes are on the crystal's structure and ground state.", "With spin–orbit coupling a gap in r²SCAN+rVV10 is usually too narrow, so it needn't be nearer the real one than the gap without."], "caution": "Some of these results are doubtful; see the notes after them.", "values": {"host_band_gap_eV": 0.61, "stable_charges": [2, 1, 0], "further_charges_may_be_stable": true, "transition_levels": [{"charges": "+2/+1", "above_valence_band_eV": 0.52, "below_conduction_band_eV": 0.09, "kind": "shallow donor"}, {"charges": "+1/0", "above_valence_band_eV": 0.59, "below_conduction_band_eV": 0.02, "kind": "shallow donor"}]}, "structure": {"cell": {"a": 4.362, "b": 14.216, "c": 10.85}, "sites": [["La", "4c", 0, 0.25, 0.25], ["Y", "4a", 0, 0, 0], ["Te", "4c", 0, 0.9134, 0.25], ["Te", "8f", 0, 0.3549, 0.562]], "relaxed_in": "r²SCAN+rVV10", "starting_structure": "a calculated one from the Alexandria database"}, "ground_state": {"method": "r²SCAN+rVV10", "program": "our DFT code", "energy_above_hull_meV_per_atom": 5, "magnetic_order": "none"}, "notes_on_the_results": {"notes": ["Charges from +2 to 0 were calculated, in a supercell of 50 atoms whose images lie 10.9 Å apart. There, at one mean-value k-point, away from Γ, VASP relaxed six defect structures with PBEsol, and then, with r²SCAN+rVV10, the best at each charge that the defect held. A relaxation stops, often at its first step in the second functional, once it is predicted to gain under 4 meV more in the first or 8 meV in the second, and that gain is counted. One that runs out of steps may have up to 50 meV left. The size correction (after Kumagai and Oba) uses a static permittivity of 17 to 20 by axis. Of two sites it is on the one that is lowest at a charge of +2, by 0.23 eV in PBEsol. Its other charges were started only there, and on another site its levels may differ.", "VASP then ran DD-RSH-CAM on two of the defect's structures and on the perfect cell, with the atoms held. Those are the states that were stable in r²SCAN or might become so, and the hybrid hasn't tested any other charge. The valence-band top is the perfect cell's highest level, moved by r²SCAN's step from its k-point to the true top, and the gap of 0.6 eV is DD-RSH-CAM's by our DFT code. These values leave out spin–orbit coupling, which narrows the ground state's gap by 0.17 eV. DD-RSH-CAM's share of exact exchange falls from 100% at short range to 11% at long range, which is the inverse of the crystal's electronic permittivity, and is half way between at 0.4 Å.", "As the Fermi level rises through the gap, the defect's charge goes from +2 to +1, then 0. (+2/+1) is shallow: no deeper state of its electron was found, and a hydrogen-like model with a calculated band mass of 0.58 free-electron masses binds it by roughly 0.088 eV. (+1/0) is shallow: no deeper state of its electron was found, and a hydrogen-like model with a calculated band mass of 0.58 free-electron masses binds it by roughly 0.022 eV. No negative state was found to be stable in the gap.", "Counting from the valence-band top, the study from r²SCAN+rVV10's energies, in HSE06's gap of 0.6 eV, has (+2/+1) shallow, about 0.088 eV from the conduction-band bottom by a hydrogen-like model; (+1/0) shallow, about 0.022 eV from the conduction-band bottom by a hydrogen-like model.", "At a charge of +2, its 2 nearest Y (at first 3.08 Å away) move about 0.3 Å outwards, and its 3 nearest La (at first 3.34 to 3.70 Å away) move about 0.2 Å outwards.", "In DD-RSH-CAM some of the charge is in a band at a charge of +1, so that state is left out.", "Much of the conduction-band bottom lies on La, whose 4f levels r²SCAN+rVV10 misplaces, so the defect's levels are less sure than usual. No run was made at a negative charge, since the search stops where PBEsol shows no level of the defect's own for more electrons, so such a state isn't ruled out.", "These further numbers aren't settled. A state at a charge of +1 isn't counted, since some of the charge is in a band. If it is counted, then by DD-RSH-CAM's own states, at +2 and +1, (+2/+1) lies 0.02 eV below the conduction-band bottom. The energy of so spread an electron depends on the cell. At its one k-point, the perfect crystal's lowest empty level lies 0.36 eV above the conduction-band bottom, and the electron gains up to 0.16 eV by exchange with itself.", "The remaining notes are on the crystal's structure and ground state.", "In r²SCAN+rVV10, a gap as narrow as this crystal's is often half the real one, or less."]}, "run_times": {"this_property": ["Our DFT code, r²SCAN DFPT permittivity and Born charges with their ground state (10 atoms, 108 k-points, further k-points of its own for the field's response): 87 s on 16 vCPUs (AMD EPYC).", "Our DFT code, RPA@r²SCAN dielectric matrix at one q-point with its ground state (10 atoms, 3 k-points, 1,403 empty bands, 150 eV screening cutoff): 32 s on 16 vCPUs (AMD EPYC).", "Our DFT code, DD-RSH-CAM single point (10 atoms, 48 k-points): 3.4 min on 16 vCPUs (AMD EPYC).", "Our DFT code, DD-RSH-CAM's screened stand-in single point with band energies (10 atoms, 48 k-points, bands at 1 k-point): 2.6 min on 16 vCPUs (AMD EPYC).", "Our DFT code, r²SCAN single point, 2 runs (10 atoms): 12 s (48 k-points) and 18 s (108 k-points) on 4 vCPUs (AMD EPYC).", "Our DFT code, r²SCAN single point with band energies (10 atoms, 80 k-points, bands at 102 k-points): 14 s on 16 vCPUs (AMD EPYC).", "Our DFT code, r²SCAN single point with band energies (10 atoms, 80 k-points, bands at 19 k-points): 16 s on 4 vCPUs (AMD EPYC).", "Our DFT code, HSE06 single point with band energies (10 atoms, 48 k-points, bands at 1 k-point): 4.0 min on 16 vCPUs (AMD EPYC).", "Our DFT code, r²SCAN single point with band energies (10 atoms, 81 k-points, bands at 4 k-points): 12 s on 4 vCPUs (AMD EPYC).", "Our DFT code, r²SCAN DFPT Γ-point phonons, permittivity and Born charges with their ground state (10 atoms, 108 k-points, further k-points of its own for the field's response): 1.9 min on 16 vCPUs (AMD EPYC).", "pydefect, finite-size charge corrections, 7 runs: 2 to 3 s each on 4 vCPUs (AMD EPYC), summing to 20 s.", "Its runs, timed or not, include those on the perfect crystal, and the semilocal search for the defect's structures."]}}